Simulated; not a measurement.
{"series": "Ions by the loss of NCMe from MH2(NCMe), in the gas", "what_changes": "the central atom, M", "about": "These values are gathered from the members' own records, and the series may have further members that aren't given here. A pair of members is compared in the methods that have both. The methods disagree on it if two put it in opposite orders, each by more than any stated margin, and it's otherwise too close to tell if one is within that margin. Signs are counted likewise. A percentage is null where the mean size is within the margin. Agreement between methods doesn't show that they're right.", "quantities": [{"quantity": "the threshold at 0 K of dissociative ionisation, in eV", "methods_and_checks": ["A threshold is the least energy that an electron has to bring for the parts at rest, with no barrier or resonance calculated, and a negative one means that the step gives out energy. Single points in PySCF, in a triple-zeta basis with diffuse functions (quadruple zeta for CCSD(T)), on ωB97X-D3(BJ) structures, with a shared spin–orbit shift and, unless the value is vertical, zero-point energy. A member may never have been made. Each ion has the lowest form that any start reached. Other isomers weren't searched for, and may lie lower. The check that follows covers only the members that are marked as within it. On 16 measured thresholds of dissociative ionisation (of halomethanes, three hydrides and three carbonyls), ωB97M-V is off by a mean of 0.25 eV (2.1%), which passes the limit of 3% that was set beforehand, as do its trends."], "members": [{"member": "e⁻ + SiH2(NCMe) → SiH2⁺ + MeCN + 2 e⁻", "note": "SiH2(NCMe) has 1 further Si–C contact at a bonding distance (1.78 Å).", "ωB97M-V": 10.27, "PBE0-D3(BJ)": 10.45, "r²SCAN-D4": 10.47, "B2GP-PLYP-D3(BJ)": 10.14, "CCSD(T)": 10.31}, {"member": "e⁻ + GeH2(NCMe) → GeH2⁺ (as loosely held pieces) + MeCN + 2 e⁻", "note": "GeH2⁺ has 2 stretched or broken Ge–H bonds (2.19 Å) and 1 new H–H contact at a bonding distance (0.77 Å). Without the long bonds, its pieces are Ge (Hirshfeld charge +0.82) and H2 (Hirshfeld charge +0.18). So this value isn't comparable with an intact ion's.", "ωB97M-V": 9.37, "PBE0-D3(BJ)": 9.56, "r²SCAN-D4": 9.72, "B2GP-PLYP-D3(BJ)": 9.45, "CCSD(T)": 9.52}, {"member": "e⁻ + SnH2(NCMe) → SnH2⁺ (as loosely held pieces) + MeCN + 2 e⁻", "note": "SnH2⁺ has 2 stretched or broken Sn–H bonds (2.47 Å) and 1 new H–H contact at a bonding distance (0.76 Å). Without the long bonds, its pieces are Sn (Hirshfeld charge +0.86) and H2 (Hirshfeld charge +0.14). So this value isn't comparable with an intact ion's.", "ωB97M-V": 8.3, "PBE0-D3(BJ)": 8.38, "r²SCAN-D4": 8.5, "B2GP-PLYP-D3(BJ)": 8.25, "CCSD(T)": 8.32}], "agreement": {"margin": 0.05, "all methods": {"on_each_member's_sign": {"agree": 3, "disagree": 0}, "on_each_pair's_order": {"agree": 3, "disagree": 0}}, "PBE0-D3(BJ) against ωB97M-V": {"on_each_member's_sign": {"agree": 3, "disagree": 0}, "on_each_pair's_order": {"agree": 3, "disagree": 0}, "mean_difference": 0.15, "mean_absolute_difference_as_percent_of_the_mean_size": 1.6, "mean_absolute_difference_in_changes_between_members_as_percent_of_their_mean_size": 5.6}, "r²SCAN-D4 against ωB97M-V": {"on_each_member's_sign": {"agree": 3, "disagree": 0}, "on_each_pair's_order": {"agree": 3, "disagree": 0}, "mean_difference": 0.25, "mean_absolute_difference_as_percent_of_the_mean_size": 2.7, "mean_absolute_difference_in_changes_between_members_as_percent_of_their_mean_size": 7.6}, "B2GP-PLYP-D3(BJ) against ωB97M-V": {"on_each_member's_sign": {"agree": 3, "disagree": 0}, "on_each_pair's_order": {"agree": 3, "disagree": 0}, "mean_difference": -0.0333, "mean_absolute_difference_as_percent_of_the_mean_size": 0.9, "mean_absolute_difference_in_changes_between_members_as_percent_of_their_mean_size": 10.7}, "CCSD(T) against ωB97M-V": {"on_each_member's_sign": {"agree": 3, "disagree": 0}, "on_each_pair's_order": {"agree": 3, "disagree": 0}, "mean_difference": 0.07, "mean_absolute_difference_as_percent_of_the_mean_size": 0.8, "mean_absolute_difference_in_changes_between_members_as_percent_of_their_mean_size": 6.6}}}, {"quantity": "the threshold at 0 K of dissociative attachment, with the electron on what remains, in eV", "methods_and_checks": ["A threshold is the least energy that an electron has to bring for the parts at rest, with no barrier or resonance calculated, and a negative one means that the step gives out energy. Single points in PySCF, in a triple-zeta basis with diffuse functions (quadruple zeta for CCSD(T)), on ωB97X-D3(BJ) structures, with a shared spin–orbit shift and, unless the value is vertical, zero-point energy. A member may never have been made. Each ion has the lowest form that any start reached. Other isomers weren't searched for, and may lie lower. Thresholds of attachment aren't checked against measurements."], "members": [{"member": "e⁻ + SiH2(NCMe) → SiH2⁻ + MeCN", "note": "SiH2(NCMe) has 1 further Si–C contact at a bonding distance (1.78 Å).", "ωB97M-V": 0.25, "PBE0-D3(BJ)": 0.27, "r²SCAN-D4": 0.22, "B2GP-PLYP-D3(BJ)": 0.21, "CCSD(T)": 0.14}, {"member": "e⁻ + GeH2(NCMe) → GeH2⁻ + MeCN", "ωB97M-V": -0.38, "PBE0-D3(BJ)": -0.4, "r²SCAN-D4": -0.47, "B2GP-PLYP-D3(BJ)": -0.32, "CCSD(T)": -0.43}, {"member": "e⁻ + SnH2(NCMe) → SnH2⁻ + MeCN", "ωB97M-V": -0.56, "PBE0-D3(BJ)": -0.6, "r²SCAN-D4": -0.66, "B2GP-PLYP-D3(BJ)": -0.49, "CCSD(T)": -0.6}], "agreement": {"margin": 0.05, "all methods": {"on_each_member's_sign": {"agree": 3, "disagree": 0}, "on_each_pair's_order": {"agree": 3, "disagree": 0}}, "PBE0-D3(BJ) against ωB97M-V": {"on_each_member's_sign": {"agree": 3, "disagree": 0}, "on_each_pair's_order": {"agree": 3, "disagree": 0}, "mean_difference": -0.0133, "mean_absolute_difference_as_percent_of_the_mean_size": 6.7, "mean_absolute_difference_in_changes_between_members_as_percent_of_their_mean_size": 7.4}, "r²SCAN-D4 against ωB97M-V": {"on_each_member's_sign": {"agree": 3, "disagree": 0}, "on_each_pair's_order": {"agree": 3, "disagree": 0}, "mean_difference": -0.0733, "mean_absolute_difference_as_percent_of_the_mean_size": 18.5, "mean_absolute_difference_in_changes_between_members_as_percent_of_their_mean_size": 8.6}, "B2GP-PLYP-D3(BJ) against ωB97M-V": {"on_each_member's_sign": {"agree": 3, "disagree": 0}, "on_each_pair's_order": {"agree": 3, "disagree": 0}, "mean_difference": 0.03, "mean_absolute_difference_as_percent_of_the_mean_size": 14.3, "mean_absolute_difference_in_changes_between_members_as_percent_of_their_mean_size": 13.6}, "CCSD(T) against ωB97M-V": {"on_each_member's_sign": {"agree": 3, "disagree": 0}, "on_each_pair's_order": {"agree": 3, "disagree": 0}, "mean_difference": -0.0667, "mean_absolute_difference_as_percent_of_the_mean_size": 16.8, "mean_absolute_difference_in_changes_between_members_as_percent_of_their_mean_size": 8.6}}}]}